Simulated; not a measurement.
{"formula": "BaLaCuO4", "space_group": "I4mm", "property": "phonon spectrum", "method": {"name": "harmonic phonons by finite displacements in r²SCAN", "program": "The DFT code for the forces and phonopy 4.13 for the dynamical matrices, with our own scripts for the force constants, their interpolation and the sums", "known_error": "In our tests of r²SCAN on magnetic insulators, mostly with a U, the highest optical frequency at Γ, without any longitudinal shift, was typically 1% from the measured one and at worst 35% (17 crystals), and the entropy, which lacks the spins' part, up to 22% too low (4). Those tests had phonopy's usual interpolation, and not this one, which hasn't been tested against measurement. It's least sure for the softest sound waves, which it can make too stiff or too soft, and so for the displacements, above all in layers, chains or molecules."}, "notes": ["The force constants are from frozen waves at 5 distinct wavevectors, on a superlattice that is at least 7 Å across.", "Its magnetic state has less symmetry than its space group, as has any distortion that comes with it, which can split modes, and where it makes two kinds of one named point, the softer is listed.", "On a superlattice under 10 Å across the displacements may be off by 5% or more, since it has few of the long waves on which they rest.", "The sums over the modes are given whether or not the crystal survives to each temperature, and leave out anharmonicity, thermal expansion and the spins' part.", "An instability between the calculated wavevectors could be missed, as could a weak one to a uniform strain.", "The Debye temperature is that of a Debye spectrum with the same mean frequency, and can lie far from the usual one, which rests on the sound waves.", "Wavevectors q are in the reciprocal axes of the conventional cell.", "The remaining notes are on the crystal's structure and ground state.", "r²SCAN can choose the wrong magnetic order, or give one to a crystal that really has none."], "caution": "Some of these results are doubtful; see the notes after them.", "values": {"has_imaginary_modes": false, "highest_frequency_cm-1": 560, "optical_frequencies_at_gamma_cm-1": [100, 100, 143, 143, 169, 204, 234, 248, 248, 259, 259, 315, 362, 362, 411, 468, 551, 552], "frequencies_at_zone_boundary_cm-1": {"q = (0, 0, 1)": [66, 66, 81, 81, 107, 139, 141, 141, 194, 229, 229, 276, 276, 314, 362, 362, 376, 423, 483, 551, 552], "q = (1/2, 0, 1/2)": [86, 88, 93, 113, 143, 152, 166, 187, 203, 239, 267, 280, 299, 321, 336, 343, 391, 431, 456, 501, 543], "q = (1/2, 1/2, 0)": [86, 91, 122, 122, 129, 143, 175, 184, 200, 230, 261, 265, 270, 322, 327, 353, 353, 417, 418, 460, 560]}, "dispersion_cm-1": {"(ζ, 0, 0)": {"ζ = 0": [0, 0, 0, 100, 101, 143, 143, 169, 204, 234, 248, 248, 259, 259, 315, 362, 362, 411, 468, 551, 552], "ζ = 1/4*": [63, 69, 98, 102, 114, 154, 160, 168, 214, 237, 247, 260, 275, 293, 340, 352, 378, 417, 458, 527, 547], "ζ = 1/2*": [84, 86, 94, 120, 137, 152, 166, 183, 209, 241, 267, 278, 299, 321, 336, 342, 391, 441, 445, 502, 543], "ζ = 3/4*": [59, 83, 87, 102, 140, 151, 152, 170, 203, 234, 246, 288, 306, 312, 344, 351, 390, 415, 458, 527, 547], "ζ = 1": [66, 66, 81, 81, 107, 139, 141, 141, 194, 229, 229, 276, 276, 314, 362, 362, 376, 423, 483, 551, 552]}, "(ζ, ζ, 0)": {"ζ = 0": [0, 0, 0, 100, 101, 143, 143, 169, 204, 234, 248, 248, 259, 259, 315, 362, 362, 411, 468, 551, 552], "ζ = 1/8*": [48, 57, 79, 95, 107, 152, 156, 167, 206, 236, 245, 255, 270, 277, 330, 356, 375, 410, 462, 535, 552], "ζ = 1/4*": [76, 92, 94, 113, 119, 160, 176, 180, 212, 239, 249, 260, 271, 305, 337, 354, 379, 425, 447, 492, 554], "ζ = 3/8*": [79, 98, 114, 118, 127, 153, 180, 193, 196, 245, 256, 263, 265, 322, 323, 356, 363, 427, 443, 450, 558], "ζ = 1/2": [86, 91, 122, 122, 129, 143, 175, 184, 200, 230, 261, 265, 270, 322, 327, 353, 353, 417, 418, 460, 560]}, "(0, 0, ζ)": {"ζ = 0": [0, 0, 0, 100, 101, 143, 143, 169, 204, 234, 248, 248, 259, 259, 315, 362, 362, 411, 468, 551, 552], "ζ = 1/4*": [20, 20, 30, 99, 99, 143, 143, 167, 201, 243, 243, 260, 264, 264, 315, 362, 362, 413, 471, 551, 552], "ζ = 1/2*": [40, 40, 62, 95, 95, 142, 142, 161, 197, 235, 236, 270, 271, 313, 315, 362, 362, 417, 477, 551, 552], "ζ = 3/4*": [56, 56, 87, 87, 91, 142, 142, 149, 195, 230, 231, 274, 275, 314, 359, 362, 362, 421, 482, 551, 552], "ζ = 1": [66, 66, 81, 81, 107, 139, 141, 141, 194, 229, 229, 276, 276, 314, 362, 362, 376, 423, 483, 551, 552]}}, "density_of_states": {"bin_width_cm-1": 40, "percent_of_modes": [0, 4, 15, 11, 9, 6, 13, 8, 10, 5, 5, 6, 2, 6]}, "mean_frequency_cm-1": 264, "mean_frequency_by_element_cm-1": {"Ba": 124, "La": 129, "Cu": 247, "O": 337}, "debye_temperature_of_the_mean_frequency_K": 507, "widest_gap_cm-1": 15, "branch_groups": [{"branches": 9, "range_cm-1": [0, 216], "kinetic_energy_percent": {"Ba": 33, "La": 31, "O": 21, "Cu": 15}}, {"branches": 8, "range_cm-1": [226, 394], "kinetic_energy_percent": {"O": 79, "Cu": 18}}, {"branches": 4, "range_cm-1": [409, 560], "kinetic_energy_percent": {"O": 94}}], "zero_point_energy_meV_per_atom": 49.1, "vibrational_free_energy_meV_per_atom": {"50 K": 49, "100 K": 47, "200 K": 34, "298 K": 13, "600 K": -92, "1000 K": -289}, "vibrational_entropy_J_per_K_mol_atoms": {"50 K": 1.8, "100 K": 6.8, "200 K": 16.9, "298 K": 24.8, "600 K": 40.8, "1000 K": 53.2}, "isochoric_heat_capacity_J_per_K_mol_atoms": {"50 K": 4.2, "100 K": 10.6, "200 K": 18.3, "298 K": 21.3, "600 K": 23.9, "1000 K": 24.6}, "isochoric_specific_heat_at_298_K_J_per_g_K": 0.37, "mean_on_site_force_constant_N_per_m": {"Ba": 139, "La": 164, "Cu": 269, "O": 121}, "rms_displacement_along_one_axis_at_298_K_Å": {"Ba": 0.071, "La": 0.072, "Cu": 0.067, "O": 0.092}, "rms_displacement_along_one_axis_at_0_K_Å": {"Ba": 0.033, "La": 0.033, "Cu": 0.037, "O": 0.061}, "rms_displacement_by_axis_at_298_K_Å": {"Ba": {"c": 0.065, "perpendicular to c": 0.074}, "La": {"c": 0.067, "perpendicular to c": 0.075}, "Cu": {"c": 0.083, "perpendicular to c": 0.057}, "O": {"c": 0.095, "perpendicular to c": 0.091}}}, "structure": {"cell": {"a": 3.907, "c": 12.874}, "sites": [["Ba", "2a", 0, 0, 0], ["La", "2a", 0, 0, 0.28], ["Cu", "2a", 0, 0, 0.6445], ["O", "2a", 0, 0, 0.4661], ["O", "2a", 0, 0, 0.8003], ["O", "4b", 0, 0.5, 0.1536]], "relaxed_in": "r²SCAN", "starting_structure": "a calculated one from the Alexandria database"}, "ground_state": {"method": "r²SCAN", "program": "dft", "energy_above_hull_meV_per_atom": 21, "magnetic_order": "antiferromagnetic"}, "notes_on_the_results": {"notes": ["For the interpolation, each force constant is shared among its pair's periodic images, with weights that fall as the seventh power of their distance, and the shares are then adjusted to meet Born and Huang's conditions of rotational invariance and zero stress. That leaves the modes at the superlattice's own wavevectors as they were calculated.", "No Born charges could be had, so the LO–TO splitting is left out near Γ, and the top of each band of modes may be too low. So may the highest frequency, and any gap between the bands may be too wide or not be real.", "The zone's boundary is listed only where a wave doubles the cell. The softest mode there has 35% of its kinetic energy on Ba, 34% on La, 18% on Cu and 14% on O, and moves the atoms mostly perpendicular to c.", "The forces are those of its calculated antiferromagnetic order at 0 K.", "The dispersion's lines are in the reciprocal axes of the conventional cell, and run from Γ up to the wave that doubles the primitive cell. A point with * is interpolated, which is least sure for the lowest branches, and can make a real mode imaginary, or an imaginary one real. On a superlattice under 10 Å across, a low mode with * can be off by half or more, as one was in our test of HfVGe. The moments make some equivalent directions unlike. Each line is only one of those, and its indices don't say which. Without the LO–TO splitting, its longitudinal modes may be too low at ζ = 0, and any interpolated point is less sure.", "The remaining notes are on the crystal's structure and ground state.", "Without a U, the gap in r²SCAN of a compound with moments on an open d shell can be several times too narrow."]}, "run_times": {"this_property": ["r²SCAN single point, 57 runs (spin-polarised): from 15 s (14 atoms, 256 k-points) to 76 s (28 atoms, 128 k-points) on 16 vCPUs (AMD EPYC), summing to 42 min.", "PBEsol+U single point, 9 runs (14 atoms, spin-polarised): from 11 s to 24 s (both of those: 48 k-points) on 4 vCPUs (AMD EPYC), summing to 2.7 min.", "PBEsol+U single point (14 atoms, 504 k-points, spin-polarised): 21 s on 16 vCPUs (AMD EPYC).", "PBEsol+U search for the lowest filling of the orbitals, 2 runs (14 atoms, 3×3×3 k-mesh, spin-polarised, light settings): 10 to 25 s each on 4 vCPUs (AMD EPYC).", "PBEsol+U relaxation (14 atoms, 120 k-points, spin-polarised, 7 steps): 19 s on 16 vCPUs (AMD EPYC).", "PBEsol+U single point with band energies, 2 runs (14 atoms, 504 k-points, spin-polarised): 28 s (bands at 19 k-points) and 29 s (bands at 135 k-points) on 16 vCPUs (AMD EPYC).", "phonopy, phonon spectrum and thermal properties from given force constants (7 atoms): 1 s on 4 vCPUs (AMD EPYC).", "phonopy, phonon spectrum and thermal properties from given force constants (7 atoms): 2 s on 1 vCPU (Intel Xeon).", "phonopy, phonon density of states from given force constants (7 atoms): 1 s on 1 vCPU (Intel Xeon).", "phonopy, phonon dispersion from given force constants (7 atoms): 1 s on 1 vCPU (Intel Xeon).", "Together these used 12 vCPU-hours."]}}